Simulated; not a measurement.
{"formula": "YScNb2Ge2", "space_group": "P4mm", "property": "electric field gradients and quadrupole couplings", "method": {"name": "r²SCAN", "program": "dft", "known_error": "In our tests on 74 crystals, none a known magnet or with a U, 83 quadrupole couplings lay typically 10% from the measured ones, but small ones can be far off, and in four salts with nearly degenerate d orbitals Fe's Mössbauer splittings were mostly 1.6 to 3 times too large."}, "notes": ["The gradients are for atoms at rest. Vzz is the tensor's principal value of largest size. A coupling is the size of eQVzz/h, for the isotope's tabulated quadrupole moment Q (Stone, IAEA, INDC(NDS)-0833, 2021). A site's number counts its element's sites in the structure's order.", "The gradients are those of the magnetic state, whose order, uneven filling of the orbitals or slight distortion can give a site a gradient or an asymmetry that the structure's symmetry forbids. Where it makes a site's atoms differ, the largest is given. An NQR line leaves out the hyperfine field of that order, which would split it.", "The remaining notes are on the crystal's structure and ground state.", "r²SCAN can give a metal moments that are too large, or that the real one lacks, and can choose the wrong order."], "caution": "Some of these results are doubtful; see the notes after them.", "structure": {"cell": {"a": 3.963, "c": 7.71}, "sites": [["Y", "1a", 0, 0, 0], ["Sc", "1b", 0.5, 0.5, 0.2944], ["Nb", "2c", 0.5, 0, 0.6371], ["Ge", "1a", 0, 0, 0.3867], ["Ge", "1b", 0.5, 0.5, 0.8879]], "relaxed_in": "r²SCAN", "starting_structure": "a calculated one from the Open Quantum Materials Database"}, "values": {"sites": {"Y": {"Vzz_1e21_V_per_m2": -4.93, "asymmetry": 0.0}, "Sc": {"Vzz_1e21_V_per_m2": -1.75, "asymmetry": 0.0, "isotope": "45Sc", "quadrupole_coupling_size_MHz": 9.32, "highest_NQR_line_MHz": 2.0}, "Nb": {"Vzz_1e21_V_per_m2": 1.44, "asymmetry": 0.27, "Vzz_axis": "along c", "isotope": "93Nb", "quadrupole_coupling_size_MHz": 11.1, "highest_NQR_line_MHz": 1.84}, "Ge1": {"Vzz_1e21_V_per_m2": -3.28, "asymmetry": 0.0, "isotope": "73Ge", "quadrupole_coupling_size_MHz": 15.5, "highest_NQR_line_MHz": 2.59}, "Ge2": {"Vzz_1e21_V_per_m2": 0.78, "asymmetry": 0.0, "isotope": "73Ge", "quadrupole_coupling_size_MHz": 3.7, "highest_NQR_line_MHz": 0.616}}}, "ground_state": {"method": "r²SCAN", "program": "dft", "energy_above_hull_meV_per_atom": 13, "magnetic_order": "ferromagnetic"}, "notes_on_the_results": {"notes": ["By Löwdin's projections, Nb's d orbitals hold 4.34 electrons, and dxy + dx²−y² − (dxz + dyz)/2 − dz² is +0.16, with z along the axis of Vzz. These counts move charge from anions to cations, so they compare only between sites with like neighbours, and to about 0.03 electron. A positive imbalance makes Vzz more positive, but uneven p orbitals, which aren't counted, often outweigh it.", "At Y, Sc, Ge1 and Ge2, a coarser mesh of k-points may change the gradient by up to a quarter, or by 0.04 × 10²¹ V/m² where it is small."]}, "run_times": {"this_property": ["r²SCAN single point with electric field gradients, 2 runs (6 atoms, spin-polarised): 36 s (1,536 k-points) and 69 s (3,150 k-points) on 16 vCPUs (AMD EPYC).", "r²SCAN single point (6 atoms, 784 k-points, spin-polarised): 78 s on 4 vCPUs (AMD EPYC).", "Together these used 33 vCPU-minutes."]}}